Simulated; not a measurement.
{"formula": "Cr6RhIr5", "space_group": "Immm", "property": "relaxed structure and formation energy", "method": {"name": "r²SCAN", "program": "dft", "known_error": "On magnetic metals in our tests, it missed measured formation enthalpies by 0.08 eV per atom and volumes by 2% on average. Its competing phases and elements may have used any of our builds. Put on one zero, their energies agreed within 0.13 meV per atom in nine of ten, but about one magnetic run in fifty ended in another state."}, "notes": ["A learned potential took the relaxation's first steps, and DFT finished it. No distortion of lower symmetry was looked for, except any that an order of spins or orbitals brings, so the crystal may be unstable against one.", "The values with spin–orbit coupling rest on a further run, with no atom moved and the spins started along c. All the others leave it out.", "The hull is built from a list of measured and predicted phases of these elements, in the same method. Most of those were relaxed by a learned potential and then loosely by DFT, which in a few left the potential's cell as it was.", "In our tests the cohesive energies of 22 transition metals missed by 0.4 eV per atom on average, and a compound carries its elements' errors in proportion.", "The states at the Fermi level are averaged over about 0.1 eV.", "A label such as Cr1 counts that element's sites, in the structure's order.", "The formation energy is relative to antiferromagnetic bcc Cr, fcc Rh and fcc Ir.", "Our list of phases has no other structure of this formula, so none was compared.", "r²SCAN puts the magnetic metals Cr, Fe and Co too low in energy beside many of their compounds, so one that has been made can seem unstable, most of all where that element is among its competing phases. In our tests, the formation energies of CoSb, Co₂P, Zr₂Co, HfCo₂, FeGe, FeSi and Cr₃Si lay about 0.1 to 0.2 eV per atom above measured ones, but those of Pt's alloys with Cr or Fe (CrPt₃, FePt, FePt₃ and Fe₃Pt) lay about as far below.", "r²SCAN can give a metal moments that are too large, or that the real one lacks, and can choose the wrong order.", "r²SCAN's large moments on Cr made several metals' volumes over 5% too large in our tests."], "structure": {"cell": {"a": 3.84, "b": 7.381, "c": 11.526}, "sites": [["Cr", "4g", 0, 0.2497, 0], ["Cr", "8l", 0, 0.2501, 0.3332], ["Rh", "2b", 0, 0.5, 0.5], ["Ir", "2c", 0.5, 0.5, 0], ["Ir", "4i", 0, 0, 0.1664], ["Ir", "4j", 0.5, 0, 0.3327]], "relaxed_in": "r²SCAN", "before_relaxation": {"source": "a calculated one from the Alexandria database", "space_group": "Immm", "cell": {"a": 3.796, "b": 7.341, "c": 11.512}, "sites": [["Cr", "4g", 0, 0.2502, 0], ["Cr", "8l", 0, 0.2499, 0.3342], ["Rh", "2b", 0, 0.5, 0.5], ["Ir", "2c", 0.5, 0.5, 0], ["Ir", "4i", 0, 0, 0.1664], ["Ir", "4j", 0.5, 0, 0.3328]]}}, "values": {"formation_energy_eV_per_atom": -0.224, "energy_above_hull_meV_per_atom": 9, "cohesive_energy_eV_per_atom": 5.39, "band_gap_eV": 0.0, "states_at_fermi_level_per_eV_per_atom": 1.24, "unenhanced_sommerfeld_coefficient_mJ_per_K2_per_mol_of_atoms": 2.93, "density_g_per_cm3": 13.99, "volume_Å3_per_atom": 13.61, "magnetic_order": "antiferromagnetic", "kind_of_order_is_decided_in_this_method": true, "net_moment_μB_per_formula_unit": 0.0, "formation_energy_with_spin_orbit_eV_per_atom": -0.224, "band_gap_with_spin_orbit_eV": 0.0, "states_at_fermi_level_with_spin_orbit_per_eV_per_atom": 1.25, "dimensions_of_bonding": 3, "is_polar": false, "nearest_neighbours_Å": {"Cr–Ir": 2.66, "Cr–Rh": 2.66}, "neighbours": {"Cr1": "6 Ir (4 at 2.66 and 2 at 2.67 Å), 2 Rh at 2.66 Å and 4 Cr at 2.72 Å [cuboctahedron]", "Cr2": "7 Ir (6 at 2.66 and 1 at 2.67 Å), 1 Rh at 2.66 Å and 4 Cr (2 at 2.71 and 2 at 2.72 Å) [cuboctahedron]", "Rh": "8 Cr at 2.66 Å and 4 Ir at 2.71 Å [cuboctahedron]", "Ir1": "8 Cr at 2.66 Å and 4 Ir at 2.72 Å [cuboctahedron]", "Ir2": "8 Cr (6 at 2.66 and 2 at 2.67 Å), 2 Ir at 2.71 Å and 2 Rh at 2.71 Å [cuboctahedron]", "Ir3": "8 Cr (6 at 2.66 and 2 at 2.67 Å) and 4 Ir (2 at 2.71 and 2 at 2.72 Å) [cuboctahedron]"}, "shortest_distances_of_other_pairs_Å": {"Rh–Rh": 3.84}, "lowest_mixture_of_other_formulas": [{"formula": "CrIr", "space_group": "Pmma", "share_of_atoms": 0.833, "formation_energy_eV_per_atom": -0.249, "structure_is_by_analogy": true}, {"formula": "CrRh", "space_group": "P4/mmm", "share_of_atoms": 0.167, "formation_energy_eV_per_atom": -0.15, "structure_is_by_analogy": true}], "energy_above_that_mixture_meV_per_atom": 9}, "run_times": {"relaxation_and_ground_state": ["The learned potential PET-OMat, first guess at the structure, which DFT may not use (12 atoms): 7 s on 4 vCPUs (Intel Xeon).", "r²SCAN single point, 2 runs (12 atoms): 14 s (72 k-points, spin-polarised) and 15 s (300 k-points, light settings) on 4 vCPUs (AMD EPYC).", "r²SCAN single point, 36 runs (spin-polarised): from 8 s (12 atoms, 300 k-points, light settings) to 45 s (24 atoms, 180 k-points, light settings) on 16 vCPUs, summing to 13 min.", "r²SCAN relaxation, 5 runs: from 22 s (12 atoms, 240 k-points, 6 steps) to 58 s (12 atoms, 540 k-points, spin-polarised, 5 steps) on 16 vCPUs, summing to 3.2 min.", "r²SCAN single point (12 atoms, 300 k-points, spin-polarised, light settings): 20 s on 16 vCPUs (AMD EPYC).", "r²SCAN single point with band energies (24 atoms, 270 k-points, bands at 150 k-points, spin-polarised): 85 s on 16 vCPUs (AMD EPYC).", "r²SCAN single point with density of states (24 atoms, 72 k-points, 576-point k-mesh for the density of states, spin-polarised): 1.7 min on 16 vCPUs (Intel Xeon).", "r²SCAN+SOC single point with density of states (24 atoms, 72 k-points, 576-point k-mesh for the density of states): 3.3 min on 16 vCPUs (AMD EPYC).", "Together these used 6.1 vCPU-hours."]}}